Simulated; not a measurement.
{"series": "Guests put into the same voids of amorphous Ru₅₀Ta₅₀", "what_changes": "the guest", "about": "These values are gathered from the members' own records, and the series may have further members that aren't given here. A pair of members is compared in the methods that have both. The methods disagree on it if two put it in opposite orders, each by more than any stated margin, and it's otherwise too close to tell if one is within that margin. Signs are counted likewise. A percentage is null where the mean size is within the margin. Agreement between methods doesn't show that they're right.", "quantities": [{"quantity": "the mean solution energy of an extra atom that was put into a void, against its element, in eV", "methods_and_checks": ["Plane-wave PAW DFT, on paths that a learned potential proposed, in cells of 100 to 120 atoms that learned potentials quenched. The other methods are single points on them, and PBEsol's and RPBE's are scaled to their own volumes. This missed its check. In 16 scored cases in glasses of metals alone, the main method's mean barrier was on average 48% from the measured activation energy of diffusion (Hahn et al., 1987; Dörner and Mehrer, 1991; Sharma et al., 1994; Faupel et al., 2003; Rigoni et al., 2024), and too low in all, where our mark was 20%. So these single hops' barriers and rates shouldn't be taken for those of long-range diffusion. Changes between guests in one glass were off by a mean of 0.18 eV, or 65% of their measured size, and 8 of the 8 over 0.3 eV had the right sign. Ag's mean barrier in CuZr was 32% over a doubtful measurement that we had set aside beforehand. No solution energy was checked. Sites differ, so in nitrides and carbides a case's mean solution energy has a standard error of about 0.24 eV (34% of its typical size), and its mean barrier one of 0.23 eV (18%). In other hosts those are 0.16 eV (26%) and 0.18 eV (16%)."], "members": [{"member": "Li", "note": "Its record has doubts on 1 of 6 places.", "PBEsol": 0.88, "RPBE": 0.89}, {"member": "Be", "r²SCAN": -0.54, "PBEsol": -0.55, "RPBE": -0.53}, {"member": "B", "r²SCAN": -1.14, "PBEsol": -1.2, "RPBE": -1.07}, {"member": "Na", "note": "In 2 of 6 places it took a host atom's site.", "r²SCAN": 2.75, "PBEsol": 2.84, "RPBE": 2.8}, {"member": "Mg", "note": "In 2 of 6 places it took a host atom's site. Its record has doubts on 1 of 6 places.", "r²SCAN": 0.88, "PBEsol": 0.91, "RPBE": 0.87}, {"member": "Al", "note": "In 1 of 6 places it took a host atom's site.", "r²SCAN": -0.41, "PBEsol": -0.34, "RPBE": -0.36}, {"member": "P", "r²SCAN": -1.73, "PBEsol": -1.85, "RPBE": -1.54}, {"member": "K", "note": "In 3 of 6 places it took a host atom's site.", "r²SCAN": 5.43, "PBEsol": 5.34, "RPBE": 5.54}, {"member": "V", "note": "In 1 of 6 places it took a host atom's site.", "r²SCAN": 0.21, "PBEsol": 0.22, "RPBE": 0.23}, {"member": "Cr"}, {"member": "Mn"}, {"member": "Fe"}, {"member": "Co"}, {"member": "Ni"}, {"member": "Cu", "note": "In 1 of 6 places it took a host atom's site.", "r²SCAN": 0.39, "PBEsol": 0.35, "RPBE": 0.41}, {"member": "Zn", "note": "In 1 of 6 places it took a host atom's site.", "r²SCAN": 0.27, "PBEsol": 0.28, "RPBE": 0.37}, {"member": "Ge", "note": "In 1 of 6 places it took a host atom's site.", "r²SCAN": -0.38, "PBEsol": -0.51, "RPBE": -0.3}, {"member": "Y", "note": "In 4 of 6 places it took a host atom's site.", "r²SCAN": 0.98, "PBEsol": 0.84}, {"member": "Zr", "note": "In 2 of 6 places it took a host atom's site. Its record has doubts on 1 of 6 places.", "r²SCAN": 0.4, "PBEsol": 0.32, "RPBE": 0.36}, {"member": "Nb", "note": "In 2 of 6 places it took a host atom's site. Its record has doubts on 1 of 6 places.", "r²SCAN": 0.74, "PBEsol": 0.68, "RPBE": 0.68}, {"member": "Mo", "note": "In 2 of 6 places it took a host atom's site. Its record has doubts on 1 of 6 places.", "r²SCAN": 0.59, "PBEsol": 0.47, "RPBE": 0.51}, {"member": "Ru", "note": "In 3 of 6 places it took a host atom's site.", "r²SCAN": 0.18, "PBEsol": 0.23, "RPBE": 0.17}, {"member": "Rh", "note": "In 2 of 6 places it took a host atom's site. Its record has doubts on 1 of 6 places.", "r²SCAN": -0.32, "PBEsol": -0.28, "RPBE": -0.31}, {"member": "Pd", "note": "In 3 of 6 places it took a host atom's site. Its record has doubts on 1 of 6 places.", "r²SCAN": 0.03, "PBEsol": -0.08, "RPBE": -0.01}, {"member": "Ag", "note": "In 3 of 6 places it took a host atom's site. Its record has doubts on 1 of 6 places.", "r²SCAN": 1.57, "PBEsol": 1.37, "RPBE": 1.49}, {"member": "In", "note": "In 4 of 6 places it took a host atom's site. Its record has doubts on 1 of 6 places.", "r²SCAN": 0.8, "PBEsol": 0.86, "RPBE": 0.99}, {"member": "Sn", "note": "In 4 of 6 places it took a host atom's site. Its record has doubts on 2 of 6 places.", "r²SCAN": 0.43, "PBEsol": 0.44, "RPBE": 0.54}, {"member": "Sb", "note": "In 4 of 6 places it took a host atom's site.", "r²SCAN": 0.47, "PBEsol": 0.38, "RPBE": 0.54}, {"member": "La", "note": "In 4 of 6 places it took a host atom's site. Its record has doubts on 2 of 6 places.", "r²SCAN": 1.83, "PBEsol": 1.62, "RPBE": 1.68}, {"member": "Hf", "note": "In 2 of 6 places it took a host atom's site. Its record has doubts on 1 of 6 places.", "r²SCAN": 0.14, "PBEsol": 0.05, "RPBE": 0.14}, {"member": "Ta", "note": "In 2 of 6 places it took a host atom's site.", "r²SCAN": 0.68, "PBEsol": 0.59, "RPBE": 0.59}, {"member": "W", "note": "In 2 of 6 places it took a host atom's site. Its record has doubts on 1 of 6 places.", "r²SCAN": 1.07, "PBEsol": 0.87}, {"member": "Re", "note": "In 3 of 6 places it took a host atom's site.", "r²SCAN": 0.26, "PBEsol": 0.28, "RPBE": 0.28}, {"member": "Ir", "note": "In 3 of 6 places it took a host atom's site. Its record has doubts on 1 of 6 places.", "r²SCAN": -0.36, "PBEsol": -0.28, "RPBE": -0.34}, {"member": "Pt", "note": "In 3 of 6 places it took a host atom's site.", "r²SCAN": -0.52, "PBEsol": -0.49, "RPBE": -0.49}, {"member": "Au", "note": "In 4 of 6 places it took a host atom's site.", "r²SCAN": 0.57, "PBEsol": 0.44, "RPBE": 0.54}, {"member": "Bi", "note": "In 2 of 6 places it took a host atom's site. Its record has doubts on 1 of 6 places.", "r²SCAN": 2.4, "PBEsol": 2.25, "RPBE": 2.37}]}, {"quantity": "the mean barrier of the lowest single hop that was found from where it came to rest, in eV", "methods_and_checks": ["Plane-wave PAW DFT, on paths that a learned potential proposed, in cells of 100 to 120 atoms that learned potentials quenched. The other methods are single points on them, and PBEsol's and RPBE's are scaled to their own volumes. This missed its check. In 16 scored cases in glasses of metals alone, the main method's mean barrier was on average 48% from the measured activation energy of diffusion (Hahn et al., 1987; Dörner and Mehrer, 1991; Sharma et al., 1994; Faupel et al., 2003; Rigoni et al., 2024), and too low in all, where our mark was 20%. So these single hops' barriers and rates shouldn't be taken for those of long-range diffusion. Changes between guests in one glass were off by a mean of 0.18 eV, or 65% of their measured size, and 8 of the 8 over 0.3 eV had the right sign. Ag's mean barrier in CuZr was 32% over a doubtful measurement that we had set aside beforehand. No solution energy was checked. Sites differ, so in nitrides and carbides a case's mean solution energy has a standard error of about 0.24 eV (34% of its typical size), and its mean barrier one of 0.23 eV (18%). In other hosts those are 0.16 eV (26%) and 0.18 eV (16%)."], "members": [{"member": "Li", "note": "Its record has doubts on 1 of 6 places.", "r²SCAN": 0.88, "PBEsol": 0.88, "RPBE": 0.78}, {"member": "Be", "r²SCAN": 1.26, "PBEsol": 1.26, "RPBE": 1.17}, {"member": "B", "r²SCAN": 1.13, "PBEsol": 1.16, "RPBE": 1.04}, {"member": "Na", "note": "In 2 of 6 places it took a host atom's site.", "r²SCAN": 1.64, "PBEsol": 1.66, "RPBE": 1.55}, {"member": "Mg", "note": "In 2 of 6 places it took a host atom's site. Its record has doubts on 1 of 6 places.", "r²SCAN": 1.52, "PBEsol": 1.52, "RPBE": 1.39}, {"member": "Al", "note": "In 1 of 6 places it took a host atom's site.", "r²SCAN": 1.37, "PBEsol": 1.33, "RPBE": 1.24}, {"member": "P", "r²SCAN": 1.13, "PBEsol": 1.12, "RPBE": 1.04}, {"member": "K", "note": "In 3 of 6 places it took a host atom's site.", "r²SCAN": 1.28, "PBEsol": 1.26, "RPBE": 1.27}, {"member": "V", "note": "In 1 of 6 places it took a host atom's site.", "r²SCAN": 1.24, "PBEsol": 1.19, "RPBE": 1.13}, {"member": "Cr"}, {"member": "Mn"}, {"member": "Fe"}, {"member": "Co"}, {"member": "Ni"}, {"member": "Cu", "note": "In 1 of 6 places it took a host atom's site.", "r²SCAN": 1.16, "PBEsol": 1.15, "RPBE": 1.03}, {"member": "Zn", "note": "In 1 of 6 places it took a host atom's site.", "r²SCAN": 1.16, "PBEsol": 1.13, "RPBE": 1.03}, {"member": "Ge", "note": "In 1 of 6 places it took a host atom's site.", "r²SCAN": 1.32, "PBEsol": 1.3, "RPBE": 1.2}, {"member": "Y", "note": "In 4 of 6 places it took a host atom's site.", "r²SCAN": 2.01, "PBEsol": 2.01, "RPBE": 1.82}, {"member": "Zr", "note": "In 2 of 6 places it took a host atom's site. Its record has doubts on 1 of 6 places.", "r²SCAN": 1.74, "PBEsol": 1.79, "RPBE": 1.6}, {"member": "Nb", "note": "In 2 of 6 places it took a host atom's site. Its record has doubts on 1 of 6 places.", "r²SCAN": 1.46, "PBEsol": 1.45, "RPBE": 1.34}, {"member": "Mo", "note": "In 2 of 6 places it took a host atom's site. Its record has doubts on 1 of 6 places.", "r²SCAN": 1.48, "PBEsol": 1.51, "RPBE": 1.37}, {"member": "Ru", "note": "In 3 of 6 places it took a host atom's site.", "r²SCAN": 1.27, "PBEsol": 1.26, "RPBE": 1.2}, {"member": "Rh", "note": "In 2 of 6 places it took a host atom's site. Its record has doubts on 1 of 6 places.", "r²SCAN": 1.23, "PBEsol": 1.24, "RPBE": 1.16}, {"member": "Pd", "note": "In 3 of 6 places it took a host atom's site. Its record has doubts on 1 of 6 places.", "r²SCAN": 1.24, "PBEsol": 1.26, "RPBE": 1.16}, {"member": "Ag", "note": "In 3 of 6 places it took a host atom's site. Its record has doubts on 1 of 6 places.", "r²SCAN": 1.22, "PBEsol": 1.25, "RPBE": 1.14}, {"member": "In", "note": "In 4 of 6 places it took a host atom's site. Its record has doubts on 1 of 6 places.", "r²SCAN": 1.75, "PBEsol": 1.74, "RPBE": 1.61}, {"member": "Sn", "note": "In 4 of 6 places it took a host atom's site. Its record has doubts on 2 of 6 places.", "r²SCAN": 1.7, "PBEsol": 1.68, "RPBE": 1.55}, {"member": "Sb", "note": "In 4 of 6 places it took a host atom's site.", "r²SCAN": 1.67, "PBEsol": 1.58, "RPBE": 1.5}, {"member": "La", "note": "In 4 of 6 places it took a host atom's site. Its record has doubts on 2 of 6 places.", "r²SCAN": 1.87, "PBEsol": 1.87, "RPBE": 1.77}, {"member": "Hf", "note": "In 2 of 6 places it took a host atom's site. Its record has doubts on 1 of 6 places.", "r²SCAN": 1.83, "PBEsol": 1.88, "RPBE": 1.72}, {"member": "Ta", "note": "In 2 of 6 places it took a host atom's site.", "r²SCAN": 1.29, "PBEsol": 1.29, "RPBE": 1.2}, {"member": "W", "note": "In 2 of 6 places it took a host atom's site. Its record has doubts on 1 of 6 places.", "r²SCAN": 1.45, "PBEsol": 1.5, "RPBE": 1.36}, {"member": "Re", "note": "In 3 of 6 places it took a host atom's site.", "r²SCAN": 1.65, "PBEsol": 1.62, "RPBE": 1.51}, {"member": "Ir", "note": "In 3 of 6 places it took a host atom's site. Its record has doubts on 1 of 6 places.", "r²SCAN": 1.25, "PBEsol": 1.24, "RPBE": 1.16}, {"member": "Pt", "note": "In 3 of 6 places it took a host atom's site.", "r²SCAN": 1.33, "PBEsol": 1.35, "RPBE": 1.25}, {"member": "Au", "note": "In 4 of 6 places it took a host atom's site.", "r²SCAN": 1.36, "PBEsol": 1.39, "RPBE": 1.27}, {"member": "Bi", "note": "In 2 of 6 places it took a host atom's site. Its record has doubts on 1 of 6 places.", "r²SCAN": 1.04, "PBEsol": 1.0, "RPBE": 0.96}]}, {"quantity": "the mean energy at that hop's top, against the guest's element, in eV", "methods_and_checks": ["Plane-wave PAW DFT, on paths that a learned potential proposed, in cells of 100 to 120 atoms that learned potentials quenched. The other methods are single points on them, and PBEsol's and RPBE's are scaled to their own volumes. This missed its check. In 16 scored cases in glasses of metals alone, the main method's mean barrier was on average 48% from the measured activation energy of diffusion (Hahn et al., 1987; Dörner and Mehrer, 1991; Sharma et al., 1994; Faupel et al., 2003; Rigoni et al., 2024), and too low in all, where our mark was 20%. So these single hops' barriers and rates shouldn't be taken for those of long-range diffusion. Changes between guests in one glass were off by a mean of 0.18 eV, or 65% of their measured size, and 8 of the 8 over 0.3 eV had the right sign. Ag's mean barrier in CuZr was 32% over a doubtful measurement that we had set aside beforehand. No solution energy was checked. Sites differ, so in nitrides and carbides a case's mean solution energy has a standard error of about 0.24 eV (34% of its typical size), and its mean barrier one of 0.23 eV (18%). In other hosts those are 0.16 eV (26%) and 0.18 eV (16%)."], "members": [{"member": "Li", "note": "Its record has doubts on 1 of 6 places.", "r²SCAN": 1.8, "PBEsol": 1.77, "RPBE": 1.67}, {"member": "Be", "r²SCAN": 0.72, "PBEsol": 0.71, "RPBE": 0.64}, {"member": "B", "r²SCAN": -0.01, "PBEsol": -0.04, "RPBE": -0.02}, {"member": "Na", "note": "In 2 of 6 places it took a host atom's site.", "r²SCAN": 4.4, "PBEsol": 4.5, "RPBE": 4.35}, {"member": "Mg", "note": "In 2 of 6 places it took a host atom's site. Its record has doubts on 1 of 6 places.", "r²SCAN": 2.4, "PBEsol": 2.43, "RPBE": 2.26}, {"member": "Al", "note": "In 1 of 6 places it took a host atom's site.", "r²SCAN": 0.97, "PBEsol": 0.99, "RPBE": 0.88}, {"member": "P", "r²SCAN": -0.59, "PBEsol": -0.73, "RPBE": -0.5}, {"member": "K", "note": "In 3 of 6 places it took a host atom's site.", "r²SCAN": 6.72, "PBEsol": 6.61, "RPBE": 6.82}, {"member": "V", "note": "In 1 of 6 places it took a host atom's site.", "r²SCAN": 1.44, "PBEsol": 1.42, "RPBE": 1.36}, {"member": "Cr"}, {"member": "Mn"}, {"member": "Fe"}, {"member": "Co"}, {"member": "Ni"}, {"member": "Cu", "note": "In 1 of 6 places it took a host atom's site.", "r²SCAN": 1.55, "PBEsol": 1.5, "RPBE": 1.44}, {"member": "Zn", "note": "In 1 of 6 places it took a host atom's site.", "r²SCAN": 1.43, "PBEsol": 1.41, "RPBE": 1.39}, {"member": "Ge", "note": "In 1 of 6 places it took a host atom's site.", "r²SCAN": 0.94, "PBEsol": 0.79, "RPBE": 0.9}, {"member": "Y", "note": "In 4 of 6 places it took a host atom's site.", "r²SCAN": 2.99, "PBEsol": 2.84, "RPBE": 2.73}, {"member": "Zr", "note": "In 2 of 6 places it took a host atom's site. Its record has doubts on 1 of 6 places.", "r²SCAN": 2.14, "PBEsol": 2.1, "RPBE": 1.97}, {"member": "Nb", "note": "In 2 of 6 places it took a host atom's site. Its record has doubts on 1 of 6 places.", "r²SCAN": 2.19, "PBEsol": 2.12, "RPBE": 2.01}, {"member": "Mo", "note": "In 2 of 6 places it took a host atom's site. Its record has doubts on 1 of 6 places.", "r²SCAN": 2.06, "PBEsol": 1.97, "RPBE": 1.88}, {"member": "Ru", "note": "In 3 of 6 places it took a host atom's site.", "r²SCAN": 1.45, "PBEsol": 1.49, "RPBE": 1.37}, {"member": "Rh", "note": "In 2 of 6 places it took a host atom's site. Its record has doubts on 1 of 6 places.", "r²SCAN": 0.91, "PBEsol": 0.96, "RPBE": 0.85}, {"member": "Pd", "note": "In 3 of 6 places it took a host atom's site. Its record has doubts on 1 of 6 places.", "r²SCAN": 1.28, "PBEsol": 1.18, "RPBE": 1.16}, {"member": "Ag", "note": "In 3 of 6 places it took a host atom's site. Its record has doubts on 1 of 6 places.", "r²SCAN": 2.79, "PBEsol": 2.63, "RPBE": 2.63}, {"member": "In", "note": "In 4 of 6 places it took a host atom's site. Its record has doubts on 1 of 6 places.", "r²SCAN": 2.55, "PBEsol": 2.6, "RPBE": 2.6}, {"member": "Sn", "note": "In 4 of 6 places it took a host atom's site. Its record has doubts on 2 of 6 places.", "r²SCAN": 2.13, "PBEsol": 2.12, "RPBE": 2.09}, {"member": "Sb", "note": "In 4 of 6 places it took a host atom's site.", "r²SCAN": 2.14, "PBEsol": 1.96, "RPBE": 2.04}, {"member": "La", "note": "In 4 of 6 places it took a host atom's site. Its record has doubts on 2 of 6 places.", "r²SCAN": 3.7, "PBEsol": 3.48, "RPBE": 3.45}, {"member": "Hf", "note": "In 2 of 6 places it took a host atom's site. Its record has doubts on 1 of 6 places.", "r²SCAN": 1.98, "PBEsol": 1.94, "RPBE": 1.87}, {"member": "Ta", "note": "In 2 of 6 places it took a host atom's site.", "r²SCAN": 1.97, "PBEsol": 1.88, "RPBE": 1.79}, {"member": "W", "note": "In 2 of 6 places it took a host atom's site. Its record has doubts on 1 of 6 places.", "r²SCAN": 2.51, "PBEsol": 2.37, "RPBE": 2.28}, {"member": "Re", "note": "In 3 of 6 places it took a host atom's site.", "r²SCAN": 1.91, "PBEsol": 1.89, "RPBE": 1.79}, {"member": "Ir", "note": "In 3 of 6 places it took a host atom's site. Its record has doubts on 1 of 6 places.", "r²SCAN": 0.88, "PBEsol": 0.96, "RPBE": 0.82}, {"member": "Pt", "note": "In 3 of 6 places it took a host atom's site.", "r²SCAN": 0.8, "PBEsol": 0.86, "RPBE": 0.75}, {"member": "Au", "note": "In 4 of 6 places it took a host atom's site.", "r²SCAN": 1.93, "PBEsol": 1.83, "RPBE": 1.81}, {"member": "Bi", "note": "In 2 of 6 places it took a host atom's site. Its record has doubts on 1 of 6 places.", "r²SCAN": 3.43, "PBEsol": 3.25, "RPBE": 3.34}]}]}